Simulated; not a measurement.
{"formula": "LiGaO2", "space_group": "Pna2_1", "property": "relaxed structure and ground state", "method": {"name": "optB88-vdW", "program": "VASP 6.6.1", "in_general": "The crystal is relaxed with density functional theory in VASP, a plane-wave PAW code, using optB88-vdW, a nonlocal van der Waals functional, with spin. DFT starts from a learned potential's guess (PET-MAD or PET-OMat) where that lies near the starting structure, and from the starting structure too where the guess goes far. A few collinear magnetic orders are tried wherever a moment survives, and the relaxation keeps the starting symmetry unless such an order lowers it. All this is at 0 K, for perfectly ordered crystals, without zero-point energy, spin–orbit coupling or a Hubbard U. VASP gives the energies, forces and stresses, and our own optimiser moves the atoms and the cell, with the stress corrected for the finite cutoff."}, "values": {"volume_Å3_per_atom": 10.97, "density_g_per_cm3": 4.11, "formation_energy_eV_per_atom": -2.21, "band_gap_eV": 3.25, "least_direct_gap_eV": 3.25, "magnetic_order": "none"}, "structure": {"cell": {"a": 5.435, "b": 6.385, "c": 5.057}, "sites": [["Li", "4a", 0.0821, 0.1245, 0], ["Ga", "4a", 0.0835, 0.6259, -0.0038], ["O", "4a", 0.0714, 0.6149, 0.6253], ["O", "4a", 0.0894, 0.1355, 0.6081]], "relaxed_in": "optB88-vdW", "starting_structure": "a measured one from the Crystallography Open Database", "before_relaxation": {"space_group": "Pna2_1", "cell": {"a": 5.395, "b": 6.367, "c": 5.005}, "sites": [["Li", "4a", 0.082, 0.128, 0], ["Ga", "4a", 0.0823, 0.6263, 0.01], ["O", "4a", 0.0682, 0.6117, 0.6405], ["O", "4a", 0.0931, 0.1376, 0.6163]]}}, "measured": ["Measured at an unlisted temperature: a = 5.395 Å, b = 6.367 Å and c = 5.005 Å (Inorganic Materials (USSR) 37, 281, 2001; COD 1526802). The relaxed volume is 2.1% larger. In the measured cell, the relaxed fractional coordinates put every atom within 0.06 Å of its measured place."], "notes_on_the_results": {"notes": ["Relaxed LiGaO₂: space group Pna2_1, 16 atoms in the primitive cell, 10.97 Å³ per atom, 4.11 g/cm³", "Neighbours: Li has 4 O (1 at 1.97, 2 at 1.98 and 1 at 1.99 Å) [LiO₄ tetrahedron, angles 107 to 115°]. Ga has 4 O (2 at 1.87 and 2 at 1.88 Å) [GaO₄ tetrahedron]. O1 has 2 Ga at 1.87 and 1.88 Å and 2 Li at 1.97 and 1.99 Å. O2 has 2 Ga at 1.87 and 1.88 Å and 2 Li at 1.98 Å. The shortest Li–Ga distance is 3.10 Å, Li–Li 3.12 Å and Ga–Ga 3.13 Å.", "Formation energy: −2.210 eV per atom, from bcc Li (space group Im-3m), α-Ga (space group Cmce) and O₂ molecules.", "Magnetism: no moments survive from a start with parallel spins.", "Band gap (optB88-vdW): 3.25 eV, direct, at Γ."]}, "run_times": {"this_calculation": ["VASP, optB88-vdW single point, 2 runs (16 atoms): 42 s (36 k-points, spin-polarised, light settings) and 54 s (120 k-points) on 32 vCPUs.", "The learned potential PET-OMat, finite-difference Hessian to precondition DFT's relaxation (16 atoms): 10 s on 4 vCPUs (AMD EPYC).", "VASP, optB88-vdW relaxation (16 atoms, 36 k-points, 3 steps): 72 s on 32 vCPUs (AMD EPYC).", "VASP, optB88-vdW single point with band energies (16 atoms, 54 k-points, bands at 97 k-points): 57 s on 32 vCPUs (AMD EPYC).", "Together these used 2.0 vCPU-hours."]}}